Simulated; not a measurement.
{"material": "amorphous SiO₂/largely crystalline HfO₂ with an oxide layer of 75% B and 25% Zr", "family": "dipole layers between amorphous silica and largely crystalline hafnia", "design": {"dopant": "B", "codopant": "Zr", "share": 25}, "added_cations_1e14_per_cm2": {"B": 5.44, "Zr": 1.81}, "method": "Learned potentials made this structure. NEP89 quenched the two films, and PET-MAD relaxed them, and then, with every mass set to 25 u, melted the middle of the stack at 5000 K, held it at 3200 K for 4.5 ps, cooled it to 1400 K in 9 ps and then to 100 K, and relaxed it. r²SCAN at 500 eV (PAW, Γ point, dipole correction) then relaxed it for up to 12 steps, towards 0.12 eV/Å. Atoms tagged 0 stayed where the potentials put them, and those tagged 2 moved as one body. The undoped stacks' and crystalline oxides' values were calculated beforehand in the DFT code, with the same PAW files. A threshold shift is the vacuum step of a blank, which is the same stack with a layer of HfO₂, less this stack's.", "check_against_measurements": "This method missed its check: for six elements, differences between mean shifts were 0.32 V off, where 0.25 was allowed and predicting no change gives 0.44. That supports a large change's direction, and not its size. The other quantities are unchecked. No measured shift was compared for B. No measured shift was compared for Zr.", "limits": "There is no silicon channel, gate metal or fixed charge, and the layer was put at the interface by hand. The potentials have no explicit long-range electrostatics. PET-MAD's energies favour large dipoles more than r²SCAN's do, so it probably exaggerates differences between layers. The slab's free faces can set its gap. The melt's height is fixed by an assumed volume for each oxide, which the added thickness mostly repeats.", "note": "This is one small glass. Its step scatters from glass to glass by 0.6 to 1.2 V, depending on the layer, so only the mean of many is a prediction. A state's shares are as the DFT code divides it among the atoms, and another division would give other shares.", "zero_of_the_shifts": "The blank only adds HfO₂ to HfO₂, which should shift nothing, yet its vacuum step lies 0.26 ± 0.05 V from that of the stack with no layer, for an unknown cause. So the zero of these shifts is unsure by about that much, and those from the blank were mostly more negative than the measured ones. This layer's mean shift is negative from the blank and positive from the stack with no layer, so the calculation doesn't show which way it moves a threshold.", "threshold_shift_of_all_cells_V": {"mean": -0.006, "standard_error": 0.083, "cells": 126, "mean_from_the_stack_with_no_layer": 0.252}, "r2SCAN": {"vacuum_step_hafnia_less_silica_eV": -1.936, "slab_gap_eV": 4.066, "highest_filled_state_shares": {"O": 0.93, "Si": 0.0, "Hf": 0.04, "B": 0.03, "Zr": 0.0}, "lowest_empty_state_shares": {"O": 0.4, "Si": 0.0, "Hf": 0.59, "B": 0.0, "Zr": 0.01}, "threshold_shift_V": 0.67, "largest_force_left_eV_per_angstrom": 0.098, "dopants": {"B": {"effective_coordination_number": 2.97, "oxygen_bond_angstrom": 1.372, "share_of_its_oxygens_on_Si": 0.27, "share_of_its_oxygens_on_Hf": 0.47}, "Zr": {"effective_coordination_number": 4.65, "oxygen_bond_angstrom": 2.034, "share_of_its_oxygens_on_Si": 0.4, "share_of_its_oxygens_on_Hf": 0.5}}, "Si_O_Si_bridges": 44, "oxygens_on_one_Si": 8, "O_O_bonds": 0}, "structure_from_the_learned_potentials": {"cell_angstrom": [10.5, 10.5, 29.0], "elements": "O O Si O O O O O O Si Si O Si Si Si O O O Si O O O Si O O O Si Si O O Si O O O Si O Si O O Si O O O O O Si O Si O Si Si O O Si Si Si O O O O O Si O O O O Si Si O O O O Hf O O Hf Hf O O Hf O O O Hf O O O O O O O O O Hf O O O Hf Hf O O Hf O Hf O O Hf O Hf O Hf O O O Hf O Hf Hf O O O O O Hf Hf O Hf Hf Hf Hf O O O O O O Hf O O O O Hf O O B B O O O O Zr B O O O O Zr O O O B O B O B", "tags": "011110111000001011111011111000010110111000100010011000110110111011010101211221211111222112112222112221111222212121111222221121121111112211222222111111111111111111111", "positions_angstrom": [[4.499, 5.243, 8.189], [2.086, 2.856, 9.801], [5.807, 5.817, 14.068], [3.788, 10.27, 18.001], [7.071, 8.586, 11.707], [5.368, 9.921, 8.019], [1.617, 3.361, 16.428], [10.082, 0.286, 10.286], [10.446, 6.048, 10.362], [0.792, 3.009, 8.84], [7.914, 2.068, 6.565], [8.447, 5.785, 8.698], [2.76, 0.124, 5.825], [0.438, 2.083, 6.055], [8.949, 6.576, 10.001], [2.792, 8.955, 5.411], [2.672, 6.35, 10.128], [0.992, 8.401, 10.864], [1.297, 6.777, 10.949], [7.695, 6.219, 10.989], [4.643, 9.704, 12.208], [0.823, 3.657, 5.67], [6.398, 7.144, 11.335], [5.633, 0.788, 10.046], [9.468, 9.51, 12.294], [8.625, 2.226, 11.826], [2.286, 2.317, 11.322], [3.788, 9.513, 8.212], [1.086, 4.467, 8.121], [6.609, 2.054, 5.56], [2.963, 7.455, 6.242], [5.302, 7.084, 10.117], [4.731, 3.863, 5.935], [5.031, 4.478, 13.565], [4.22, 5.88, 9.728], [4.02, 1.155, 5.406], [4.702, 3.822, 12.113], [5.942, 2.797, 11.875], [9.12, 8.219, 9.901], [8.201, 5.135, 7.242], [9.337, 1.757, 5.812], [6.716, 5.608, 6.672], [0.788, 2.024, 11.889], [8.079, 3.522, 7.269], [2.84, 0.066, 7.444], [6.01, 0.874, 8.435], [7.383, 5.541, 14.43], [5.057, 2.26, 6.093], [9.622, 5.495, 6.471], [9.934, 1.78, 10.994], [7.214, 2.087, 12.612], [3.342, 8.028, 7.719], [1.396, 0.926, 5.365], [5.08, 5.308, 6.66], [4.364, 0.009, 10.841], [8.86, 6.25, 14.439], [7.493, 1.018, 7.756], [3.2, 1.024, 11.264], [5.71, 6.782, 12.762], [1.676, 6.366, 6.259], [4.672, 4.733, 10.78], [8.224, 8.683, 12.893], [9.973, 2.839, 9.748], [4.261, 6.503, 5.862], [3.607, 9.525, 9.799], [8.905, 7.25, 13.18], [0.707, 5.04, 6.608], [10.072, 9.231, 10.801], [0.707, 1.94, 7.637], [3.16, 3.309, 12.258], [5.08, 1.998, 7.706], [6.985, 0.528, 12.77], [9.109, 4.644, 22.096], [5.614, 10.039, 19.94], [5.633, 2.172, 19.825], [3.857, 2.057, 23.202], [7.357, 2.058, 23.204], [6.362, 0.364, 17.684], [5.606, 6.006, 23.577], [2.288, 8.865, 18.139], [2.179, 4.914, 20.007], [5.747, 7.418, 19.485], [7.723, 2.585, 18.509], [7.518, 6.435, 19.412], [0.353, 8.78, 21.82], [9.11, 3.202, 23.626], [3.857, 8.78, 21.817], [0.556, 1.882, 14.959], [4.003, 7.683, 17.792], [3.861, 6.058, 21.618], [7.359, 5.048, 17.932], [10.24, 5.434, 14.143], [7.351, 8.778, 21.819], [9.102, 9.892, 22.104], [7.355, 6.06, 21.618], [9.102, 0.758, 23.576], [2.064, 7.422, 19.509], [0.319, 6.312, 19.596], [5.605, 9.896, 22.106], [7.362, 3.53, 21.81], [2.106, 3.199, 23.62], [0.439, 0.839, 19.522], [9.224, 9.17, 16.782], [4.434, 1.016, 16.375], [5.448, 4.848, 19.819], [0.357, 6.06, 21.617], [5.61, 4.646, 22.095], [5.606, 0.761, 23.583], [0.354, 7.303, 23.206], [9.076, 0.068, 19.892], [3.856, 7.304, 23.206], [5.068, 9.599, 15.84], [9.101, 8.448, 23.631], [2.029, 5.723, 14.647], [9.186, 3.945, 17.941], [2.178, 2.103, 19.699], [5.9, 3.516, 18.277], [0.355, 2.056, 23.2], [2.105, 6.004, 23.573], [3.859, 3.528, 21.808], [2.105, 0.757, 23.573], [0.353, 0.809, 21.617], [1.358, 6.311, 12.498], [7.22, 0.859, 19.46], [7.352, 7.304, 23.208], [0.611, 10.126, 17.812], [2.01, 3.641, 18.335], [2.105, 9.891, 22.101], [5.654, 8.953, 17.902], [3.938, 6.281, 19.453], [3.494, 5.129, 17.765], [0.017, 2.562, 18.64], [9.105, 4.919, 19.961], [3.984, 2.45, 17.934], [3.863, 0.809, 21.619], [2.105, 8.447, 23.629], [3.904, 1.08, 19.579], [9.726, 3.463, 16.124], [7.353, 0.81, 21.62], [0.357, 3.529, 21.806], [5.602, 8.451, 23.635], [2.109, 4.643, 22.095], [9.106, 6.006, 23.575], [5.608, 3.204, 23.621], [6.214, 2.416, 14.96], [8.498, 8.02, 16.656], [5.303, 1.396, 14.549], [8.965, 6.976, 15.904], [9.227, 7.445, 19.371], [7.464, 9.0, 14.282], [5.743, 9.916, 13.839], [1.018, 5.828, 13.743], [0.43, 5.118, 18.037], [4.94, 6.454, 15.274], [5.895, 2.834, 16.233], [0.486, 10.136, 15.449], [3.107, 6.38, 16.125], [2.103, 10.098, 19.967], [1.75, 7.78, 16.602], [7.345, 7.914, 17.437], [0.464, 2.968, 15.802], [2.606, 0.784, 15.643], [10.422, 9.769, 16.612], [7.24, 2.738, 14.145], [1.283, 0.788, 15.324]]}, "structure_after_r2SCAN": {"cell_angstrom": [10.5, 10.5, 29.0], "elements": "O O Si O O O O O O Si Si O Si Si Si O O O Si O O O Si O O O Si Si O O Si O O O Si O Si O O Si O O O O O Si O Si O Si Si O O Si Si Si O O O O O Si O O O O Si Si O O O O Hf O O Hf Hf O O Hf O O O Hf O O O O O O O O O Hf O O O Hf Hf O O Hf O Hf O O Hf O Hf O Hf O O O Hf O Hf Hf O O O O O Hf Hf O Hf Hf Hf Hf O O O O O O Hf O O O O Hf O O B B O O O O Zr B O O O O Zr O O O B O B O B", "tags": "011110111000001011111011111000010110111000100010011000110110111011010101211221211111222112112222112221111222212121111222221121121111112211222222111111111111111111111", "positions_angstrom": [[4.499, 5.243, 8.189], [2.12, 2.808, 9.763], [5.946, 5.688, 14.027], [3.896, 10.026, 17.854], [7.187, 8.493, 11.804], [5.368, 9.921, 8.019], [1.762, 3.041, 16.306], [10.213, 0.224, 10.302], [10.53, 5.989, 10.321], [0.792, 3.009, 8.84], [7.914, 2.068, 6.565], [8.447, 5.785, 8.698], [2.76, 0.124, 5.825], [0.438, 2.083, 6.055], [9.03, 6.528, 9.993], [2.792, 8.955, 5.411], [2.778, 6.283, 10.138], [1.099, 8.317, 10.869], [1.391, 6.693, 10.925], [7.806, 6.162, 11.02], [4.72, 9.591, 12.14], [0.823, 3.657, 5.67], [6.502, 7.075, 11.349], [5.668, 0.757, 10.044], [9.615, 9.427, 12.309], [8.734, 2.128, 11.834], [2.369, 2.289, 11.283], [3.788, 9.513, 8.212], [1.086, 4.467, 8.121], [6.609, 2.054, 5.56], [2.963, 7.455, 6.242], [5.404, 7.049, 10.135], [4.731, 3.863, 5.935], [5.158, 4.368, 13.518], [4.319, 5.844, 9.737], [4.02, 1.155, 5.406], [4.823, 3.746, 12.055], [6.05, 2.7, 11.842], [9.207, 8.172, 9.93], [8.201, 5.135, 7.242], [9.337, 1.757, 5.812], [6.716, 5.608, 6.672], [0.887, 1.995, 11.878], [8.079, 3.522, 7.269], [2.84, 0.066, 7.444], [6.01, 0.874, 8.435], [7.528, 5.382, 14.305], [5.057, 2.26, 6.093], [9.622, 5.495, 6.471], [10.04, 1.72, 10.997], [7.311, 1.961, 12.566], [3.342, 8.028, 7.719], [1.396, 0.926, 5.365], [5.08, 5.308, 6.66], [4.409, -0.04, 10.826], [9.023, 6.048, 14.35], [7.493, 1.018, 7.756], [3.288, 1.0, 11.291], [5.795, 6.71, 12.77], [1.676, 6.366, 6.259], [4.848, 4.68, 10.741], [8.417, 8.562, 12.929], [10.004, 2.804, 9.772], [4.261, 6.503, 5.862], [3.595, 9.518, 9.793], [9.107, 7.13, 13.164], [0.707, 5.04, 6.608], [10.195, 9.167, 10.807], [0.707, 1.94, 7.637], [3.26, 3.305, 12.18], [5.08, 1.998, 7.706], [7.082, 0.399, 12.678], [9.242, 4.368, 21.953], [5.734, 9.769, 19.795], [5.775, 1.894, 19.7], [3.991, 1.781, 23.058], [7.491, 1.782, 23.06], [6.493, 0.103, 17.549], [5.74, 5.73, 23.434], [2.414, 8.602, 18.008], [2.31, 4.632, 19.873], [5.878, 7.14, 19.326], [7.866, 2.307, 18.377], [7.639, 6.155, 19.275], [0.487, 8.505, 21.677], [9.243, 2.926, 23.482], [3.99, 8.504, 21.674], [0.68, 1.634, 14.774], [4.112, 7.44, 17.683], [3.995, 5.782, 21.475], [7.493, 4.772, 17.801], [10.372, 5.199, 14.034], [7.485, 8.503, 21.676], [9.235, 9.617, 21.96], [7.489, 5.784, 21.475], [9.236, 0.482, 23.433], [2.173, 7.144, 19.364], [0.441, 6.029, 19.454], [5.738, 9.62, 21.963], [7.495, 3.254, 21.667], [2.24, 2.923, 23.476], [0.57, 0.568, 19.377], [9.398, 8.908, 16.679], [4.498, 0.773, 16.24], [5.584, 4.586, 19.696], [0.491, 5.784, 21.474], [5.743, 4.37, 21.952], [5.739, 0.485, 23.439], [0.487, 7.027, 23.063], [9.212, -0.207, 19.754], [3.989, 7.028, 23.063], [5.175, 9.369, 15.715], [9.235, 8.172, 23.488], [2.179, 5.422, 14.536], [9.327, 3.669, 17.794], [2.301, 1.818, 19.575], [6.042, 3.245, 18.171], [0.489, 1.781, 23.057], [2.238, 5.728, 23.43], [3.993, 3.252, 21.665], [2.239, 0.482, 23.43], [0.487, 0.533, 21.474], [1.471, 6.174, 12.453], [7.353, 0.582, 19.312], [7.485, 7.028, 23.064], [0.782, 9.914, 17.637], [2.144, 3.356, 18.211], [2.238, 9.615, 21.958], [5.784, 8.693, 17.715], [4.064, 6.023, 19.317], [3.61, 4.876, 17.638], [0.145, 2.296, 18.515], [9.245, 4.64, 19.816], [4.104, 2.191, 17.832], [3.996, 0.533, 21.476], [2.238, 8.171, 23.486], [4.04, 0.809, 19.445], [9.884, 3.204, 15.986], [7.486, 0.534, 21.477], [0.491, 3.253, 21.663], [5.736, 8.175, 23.492], [2.242, 4.367, 21.952], [9.239, 5.73, 23.432], [5.741, 2.928, 23.478], [6.315, 2.206, 14.895], [8.657, 7.775, 16.55], [5.44, 1.172, 14.469], [9.138, 6.704, 15.842], [9.352, 7.162, 19.224], [7.665, 8.906, 14.308], [5.906, 9.706, 13.716], [1.15, 5.602, 13.656], [0.574, 4.84, 17.895], [5.112, 6.284, 15.274], [5.974, 2.631, 16.152], [0.594, 9.886, 15.274], [3.225, 6.135, 16.005], [2.23, 9.816, 19.83], [1.874, 7.539, 16.454], [7.486, 7.68, 17.299], [0.613, 2.694, 15.651], [2.721, 0.515, 15.435], [10.578, 9.525, 16.461], [7.345, 2.567, 14.113], [1.394, 0.529, 15.131]]}, "run_times": ["melt and quench of 2 cells with the learned potential PET-MAD, 64 runs (165 atoms): 2,003 to 8,393 s each on 4 vCPUs (AMD EPYC, Intel Xeon).", "r²SCAN relaxation, 128 runs (165 atoms): 113 to 844 s each on 16 vCPUs (AMD EPYC, Intel Xeon).", "HSE06 single point, 4 runs (165 atoms): 447 to 680 s each on 16 vCPUs (AMD EPYC, Intel Xeon)."]}